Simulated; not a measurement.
{"formula": "Ni2NbSn", "space_group": "Fm-3m", "property": "the elastic constants, and the bulk, shear and Young's moduli, in a hybrid", "method": {"name": "small strains in a hybrid, starting from the crystal as relaxed in B3LYP", "program": "dft", "run_in": "B3LYP", "as_run": ["The DFT code strained the relaxed crystal in B3LYP. Its stresses are corrected for a coarse k-mesh by runs of r²SCAN. r²SCAN has next to no gap there, so that correction is rough. With unscreened exchange a metal's shear constants may be further off."], "in_general": "The crystal is strained slightly along each independent direction, in the hybrid that relaxed it and its own magnetic order. Each cell's atoms are relaxed on a coarse k-mesh, and r²SCAN's change of stress on a fine one corrects for that, except in a magnetic or correlated insulator, or where a strain nearly closes r²SCAN's gap. The moduli are Hill's means at 0 K. The DFT code relaxes the crystal and each strained cell's atoms, and gives the stresses. Our own scripts combine them and fit the constants.", "caveats": ["Those differ slightly, which adds to the error of any difference between the runs, and can by itself fail a check."]}, "caution": "Some of these results are doubtful; see the notes after them.", "values": {"bulk_modulus_in_GPa": 171, "shear_modulus_in_GPa": 45, "Young's_modulus_in_GPa": 123}, "structure": {"cell": {"a": 6.215}, "sites": [["Ni", "8c", 0.25, 0.25, 0.25], ["Nb", "4a", 0, 0, 0], ["Sn", "4b", 0.5, 0.5, 0.5]], "relaxed_in": "B3LYP", "starting_structure": "a measured one from the Crystallography Open Database"}, "notes_on_the_results": {"notes": ["The DFT code strained the relaxed crystal in B3LYP. Its stresses are corrected for a coarse k-mesh by runs of r²SCAN. r²SCAN has next to no gap there, so that correction is rough. With unscreened exchange a metal's shear constants may be further off.", "Elastic constants in GPa (atoms relaxed under strains of about 2%): C₁₁ = 196, C₁₂ = 158, C₄₄ = 78.6.", "A polycrystal, by Hill's mean: bulk modulus 171 GPa, shear modulus 44.7 GPa, Young's modulus 123 GPa, Poisson's ratio 0.38. The crystal is so anisotropic that the mean is only a rough guide, since Reuss's and Voigt's bounds put the shear modulus between 34.7 and 54.7 GPa.", "With 512 k-points on the coarse mesh in place of 343, the bulk and shear moduli are 171 and 47.9 GPa, and single strains' stiffnesses move by up to 22%.", "Held at the hybrid's lattice and not its own, and with its atoms relaxed, r²SCAN gives a bulk modulus of 163 GPa and a shear modulus of 40.6 GPa."], "on_the_method": {"caveats": ["With 512 k-points on the coarse mesh in place of 343, the bulk and shear moduli are 171 and 47.9 GPa, and single strains' stiffnesses move by up to 22%."]}}, "run_times": {"this_calculation": ["r²SCAN relaxation in a fixed cell for the elastic constants, 3 runs (4 atoms, 17×17×17 k-mesh): from 4 s (1 step) to 53 s (3 steps) on 16 vCPUs (AMD EPYC), summing to 87 s.", "B3LYP relaxation in a fixed cell for the elastic constants, 2 runs (4 atoms, 7×7×7 k-mesh): 1.8 min (4 steps) and 1.9 min (3 steps) on 16 vCPUs (Intel Xeon).", "r²SCAN single point for the elastic constants, 4 runs (4 atoms): from 6 s (7×7×7 k-mesh) to 9 s (8×8×8 k-mesh) on 4 vCPUs (Intel Xeon), summing to 29 s.", "r²SCAN single point for the elastic constants, 2 runs (4 atoms, 17×17×17 k-mesh): 43 to 49 s each on 4 vCPUs (Intel Xeon).", "B3LYP single point for the elastic constants, 2 runs (4 atoms, 8×8×8 k-mesh): 37 to 53 s each on 16 vCPUs.", "Together these used 1.9 vCPU-hours."]}}